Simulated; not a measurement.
{"formula": "ZnInAlS4", "space_group": "I-4", "property": "Raman spectrum", "method": {"name": "harmonic modes at Γ, from force constants, Born charges and Raman tensors by perturbation theory in r²SCAN, with Placzek's formula for a powder's areas at 532 nm and 300 K, off resonance", "program": "The DFT code, with our own scripts for the modes, their symmetries and their areas", "known_error": "In our tests on 40 insulators, half of 110 measured Raman lines were met within 1.4%, and nine in ten within 7%; the line of largest area was the one that is measured strongest in 8 of 10 crystals (whose spectra we took from memory), and no efficiency was set against a measured one."}, "notes": ["Strongest means of largest area. Widths aren't calculated, and a narrow line may stand taller.", "Only a few kinds of bond are examined in naming a mode's motion, so it may also stretch others.", "Stability away from Γ wasn't calculated.", "The remaining notes are on the crystal's structure and ground state.", "The gap in r²SCAN is typically 20 to 30% too narrow, by our tests."], "caution": "Some of these results are doubtful; see the notes after them.", "values": {"lines_allowed_by_symmetry": 13, "strongest_line_cm-1": 216, "strongest_line_percent_of_area": 43, "strongest_line_efficiency_1e-9_per_cm_per_sr": 810, "total_efficiency_1e-9_per_cm_per_sr": 1900, "lines": [{"frequency_cm-1": 91, "symmetry": "B", "area_percent_of_strongest": 4, "kinetic_energy_and_motion": "Zn 45%, In 42%"}, {"frequency_cm-1": 103, "symmetry": "E", "area_percent_of_strongest": 40, "kinetic_energy_and_motion": "S 50%, In 26%, Zn 19%"}, {"frequency_cm-1": 132, "symmetry": "E", "area_percent_of_strongest": 5, "kinetic_energy_and_motion": "Zn 39%, S 24%, In 21%"}, {"frequency_cm-1": 203, "symmetry": "B", "area_percent_of_strongest": 2, "kinetic_energy_and_motion": "S 75%, Al 24%"}, {"frequency_cm-1": 216, "symmetry": "A", "area_percent_of_strongest": 100, "kinetic_energy_and_motion": "S 100%"}, {"frequency_cm-1": 258, "symmetry": "B", "area_percent_of_strongest": "<1", "kinetic_energy_and_motion": "S 42%, Zn 31%, In 17%; stretches Zn–S"}, {"frequency_cm-1": 259, "symmetry": "E", "area_percent_of_strongest": 3, "kinetic_energy_and_motion": "S 67%, Zn 20%; stretches Zn–S"}, {"frequency_cm-1": 308, "symmetry": "A", "area_percent_of_strongest": 59, "kinetic_energy_and_motion": "S 100%"}, {"frequency_cm-1": 313, "symmetry": "E", "area_percent_of_strongest": 7, "kinetic_energy_and_motion": "S 82%"}, {"frequency_cm-1": 342, "symmetry": "B", "area_percent_of_strongest": 7, "kinetic_energy_and_motion": "S 90%"}, {"frequency_cm-1": 356, "symmetry": "A", "area_percent_of_strongest": 7, "kinetic_energy_and_motion": "S 100%"}, {"frequency_cm-1": 407, "symmetry": "B", "area_percent_of_strongest": "<1", "kinetic_energy_and_motion": "Al 58%, S 42%; stretches Al–S"}, {"frequency_cm-1": 446, "symmetry": "E", "area_percent_of_strongest": "<1", "kinetic_energy_and_motion": "Al 62%, S 38%; stretches Al–S"}], "optical_modes_by_where_symmetry_allows_them": {"Raman": "3A", "Raman and infrared": "5B + 5E"}, "mean_electronic_permittivity": 5.1}, "structure": {"cell": {"a": 5.526, "c": 10.413}, "sites": [["Zn", "2a", 0, 0, 0], ["In", "2b", 0, 0, 0.5], ["Al", "2c", 0, 0.5, 0.25], ["S", "8g", 0.2345, 0.2444, 0.1354]], "relaxed_in": "r²SCAN", "starting_structure": "a calculated one, made by putting other elements into a structure from the Materials Project or the Crystallography Open Database and relaxing it with the learned potential PET-OMat"}, "ground_state": {"method": "r²SCAN", "program": "dft", "energy_above_hull_meV_per_atom": 3, "magnetic_order": "none"}, "notes_on_the_results": {"notes": ["In the vibration at 216 cm⁻¹, with the largest move of an atom taken as 0.1 Å, the first-order changes of length include +0.03 Å for Al–S (2.26 Å long), +0.05 Å for Zn–S (2.34 Å long) and +0.03 Å for In–S (2.48 Å long).", "With a least direct gap of only 2.69 eV in r²SCAN, the Raman strengths are rough, and in our test a gap of 1.2 eV gave ZnO the wrong strongest line. They grow fast as a gap narrows, so any error in the gap shows in them, and a laser of 2.33 eV that is near the real gap, or above it, gives other strengths, by resonance.", "Polar modes are given at their transverse frequencies, with only the Raman area that is scattered within about 15 cm⁻¹ of those. Their longitudinal and oblique waves scatter at other frequencies, up to 475 cm⁻¹, and are left out of the lines, the total and the shares."]}, "run_times": {"this_property": ["r²SCAN DFPT Γ-point phonons, permittivity and Born charges with their ground state (7 atoms, 5×5×5 k-mesh, further k-points of its own for the field's response): 33 s on 4 vCPUs (AMD EPYC 9R45).", "r²SCAN DFPT Raman tensors and χ⁽²⁾ with their ground state (7 atoms, 4×4×4 k-mesh, 5×5×5 k-mesh for the density and further k-points of its own for the field's response): 1.7 min on 16 vCPUs (AMD EPYC).", "Together these used 30 vCPU-minutes."]}}